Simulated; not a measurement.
{"material": "amorphous Mo₄₇N₃₃W₂₀", "nominal_atomic_percent": {"Mo": 47.0, "N": 33.0, "W": 20.0}, "how_its_cells_were_made": "The learned potential PET-MAD-S 1.6 cooled 6 melts of about 100 atoms (starting temperature 3600 to 4000 K) at 79 to 250 K/ps, with its pressure corrected to DFT's, to 45% of their starting temperature, and then to 300 K in a few ps. VASP, in r²SCAN at one k-point, without spin, then relaxed each glass's atoms and volume at 0 K. Springs keep nitrogen atoms from pairing while a cell is hot, so a real melt might lose that nitrogen as gas. So fast a quench leaves more disorder than a real glass has, and the composition may really crystallise or unmix.", "cell": "Number 5 of 6. One cell's values scatter about the glass's.", "atoms_in_the_cell": {"Mo": 46, "N": 32, "W": 20}, "structure": {"method": "A learned potential's quench, relaxed in r²SCAN by VASP.", "cubic_cell_side_angstrom": 10.85, "positions_angstrom": {"Mo": [[10.78, 0.29, 10.19], [10.51, 2.87, 2.68], [1.93, 0.36, 1.3], [3.33, 0.96, 6.25], [1.72, 6.52, 0.22], [2.77, 3.77, 5.32], [2.85, 8.44, 1.87], [10.46, 5.04, 7.47], [3.1, 9.05, 7.8], [8.23, 7.56, 1.83], [8.91, 0.13, 6.34], [4.27, 5.55, 1.25], [10.04, 8.1, 10.54], [5.39, 4.48, 5.57], [9.16, 5.09, 2.0], [3.55, 2.43, 0.95], [2.03, 4.45, 2.23], [1.96, 1.67, 3.6], [6.79, 5.98, 0.05], [3.66, 6.39, 4.07], [9.11, 6.6, 4.25], [5.66, 5.28, 8.34], [4.2, 9.41, 5.09], [7.15, 9.92, 2.18], [9.84, 8.99, 8.08], [8.7, 2.06, 0.36], [7.36, 8.68, 7.2], [9.08, 0.95, 3.58], [7.78, 5.86, 6.51], [0.96, 0.06, 7.42], [7.59, 3.4, 8.67], [5.42, 7.88, 1.72], [6.53, 3.77, 1.52], [6.65, 1.67, 2.79], [5.93, 1.6, 10.5], [2.99, 5.65, 7.36], [4.56, 3.37, 3.31], [0.19, 4.52, 4.49], [8.56, 6.61, 8.84], [10.47, 5.23, 10.33], [3.01, 4.23, 9.89], [9.87, 10.1, 1.62], [6.76, 10.65, 4.82], [7.84, 0.41, 8.91], [9.91, 2.15, 8.32], [4.26, 0.27, 2.99]], "N": [[8.12, 1.78, 7.4], [5.55, 6.41, 4.92], [0.08, 3.75, 8.96], [4.86, 5.47, 10.18], [6.86, 4.18, 6.96], [9.39, 5.14, 5.6], [5.23, 0.32, 6.04], [0.96, 8.83, 7.22], [8.38, 9.18, 0.47], [0.14, 8.07, 4.44], [10.0, 3.52, 0.73], [1.52, 2.46, 1.73], [6.32, 2.78, 4.62], [9.48, 2.61, 4.7], [0.74, 3.7, 6.22], [0.98, 8.34, 0.87], [2.66, 6.19, 9.32], [1.93, 5.34, 4.08], [1.07, 6.21, 6.61], [1.53, 0.33, 5.36], [0.38, 5.69, 1.57], [5.5, 9.34, 3.4], [6.18, 10.51, 9.84], [5.3, 8.57, 8.3], [3.66, 2.01, 4.52], [5.63, 0.39, 1.45], [2.8, 8.29, 3.92], [8.85, 6.3, 0.13], [4.28, 2.63, 9.94], [9.86, 0.09, 8.37], [8.3, 0.65, 1.69], [7.16, 3.38, 10.53]], "W": [[0.08, 7.49, 2.46], [1.7, 2.93, 7.83], [4.29, 7.46, 9.79], [0.82, 2.67, 10.63], [4.44, 10.11, 0.22], [6.4, 1.99, 6.49], [7.03, 8.63, 10.02], [1.86, 9.3, 10.2], [0.24, 1.89, 5.58], [1.86, 7.79, 5.69], [0.99, 7.12, 8.45], [4.97, 7.25, 6.71], [9.28, 9.26, 4.29], [1.37, 9.82, 3.82], [3.0, 0.92, 9.37], [8.06, 3.85, 4.12], [6.39, 5.83, 3.14], [4.38, 2.93, 7.9], [5.19, 10.67, 8.01], [6.82, 8.09, 4.45]]}}, "density": {"method": "The volume that VASP's r²SCAN gave after the learned potential's quench.", "known_error": "Against 31 measured amorphous metals it was 3% high on average, and its root-mean-square error in a change was 9%.", "g_per_cm3": 11.1}, "resistivity": {"method": "Calculated by the Kubo–Greenwood formula, in r²SCAN without spin, by our plane-wave PAW DFT code, at 500 eV on a shifted 3×3×3 mesh. The formula's delta function is broadened to a half-width of 0.1 eV at 1/e of its height. The conductivity is averaged over the axes. The structure is VASP's relaxed one, with no thermal motion, so the temperature enters only by the Fermi function. Spin–orbit coupling, localisation beyond the cell, and a real sample's impurities, voids and surfaces are left out.", "known_error": "It narrowly missed our bar on 93 measured amorphous metals with under 40% of Mn, Fe and Co. It was about 10% low on average, and the root-mean-square error of the logarithm was 26% (32% among films), against 53% for one constant. By a split made afterwards, the 71 that are based on transition metals give 21% against 28%, with 83% of clearly different pairs in the right order, where our bar is 85%. All ten that measure over 300 µΩ cm came out at 0.4 to 0.7 of that. Only one of the 93 held nitrogen, and none was a boride or phosphide of an early transition metal.", "cautions": ["Some of these results are doubtful; see the notes after them."], "at_300_k_microohm_cm": 182.0, "at_other_broadenings_microohm_cm": {"0.05 eV": 211.0, "0.2 eV": 171.0, "0.4 eV": 164.0}, "notes_on_the_results": {"cautions": ["In this cell, the program found no broadening at which the conductivity is level at 300 K.", "Among the checked alloys that were calculated at 100 to 200 µΩ cm, one constant did as well as this method (22%), so a small difference from another such alloy may not be real."]}}, "density_of_states": {"method": "Our sums over the same levels, in r²SCAN without spin, by our plane-wave PAW DFT code, each broadened by exp(−x²/s²) with s = 0.15 eV, and counting both spins.", "known_error": "It wasn't checked against measurements. A measured Sommerfeld coefficient is larger than the bare one, by the electrons' coupling to vibrations and spins.", "at_the_fermi_level_per_ev_and_atom": 0.5}, "run_times": ["r²SCAN ground state and Kubo–Greenwood sums in our DFT code (98 atoms): 187 s on 16 vCPUs (AMD EPYC)."]}